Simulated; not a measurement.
{"formula": "Y2CoRuSi2", "space_group": "P-4m2", "property": "optical response and colour of a metal", "method": {"name": "r²SCAN", "program": "dft", "known_error": "In our tests on 21 metals, its reflectance near 633 nm missed the measured one by 4 percentage points in the median, but by 19 to 28 in copper, TiN and AuAl₂, and in an earlier test by 38 in VN."}, "notes": ["The spectrum is that of independent particles, without local fields or spin–orbit coupling. The free electrons' damping isn't calculated, but taken as 0.1 eV. The transitions between bands are smeared by 0.1 eV, and their lifetimes, which would smooth peaks and dips, are left out.", "A reflectance is a flat surface's at normal incidence, and the colour is that of its mirror reflection in daylight. They and ε are means over polarisations. The film is free-standing and has that mean ε, and the sunlight is AM1.5G. The sphere is far smaller than the wavelength, and a value for a range is a mean over photon energy. The dip is the lowest clear local minimum from 390 to 750 nm, and its place is only rough.", "These are the figures of the magnetic order that is given, and can change much with that order. The plasma energy and colour can be far off if the moments are false.", "The lowest plasmon is taken as the first energy at which ε₁ rises through zero with an ε₂ under 2, or under 5 if that zero is sharp. The strongest peak of energy loss can lie far higher. Over 8 eV ε₁ often grazes zero, so the plasmon can be many eV wide, and another zero could have counted. Its energy hasn't been tested against measurement.", "The remaining notes are on the crystal's structure and ground state.", "r²SCAN puts the magnetic metals Cr, Fe and Co too low in energy beside many of their compounds, so one that has been made can seem unstable, most of all where that element is among its competing phases."], "caution": "The crystal's structure or ground state is in some doubt; see the notes after the results.", "values": {"unscreened_plasma_energy_of_free_electrons_eV": 3.24, "least_unscreened_plasma_energy_over_polarisations_eV": 3.13, "polarisation_of_plasmon_and_onset": "none, as they are those of the mean ε", "lowest_plasmon_eV": 16.97, "interband_onset_eV": null, "reflectance_percent": {"450 nm": 45, "550 nm": 46, "633 nm": 46, "650 nm": 47}, "permittivity_at_633_nm": {"ε1": 1.6, "ε2": 15}, "dip_in_reflectance": {"wavelength_nm": 580, "reflectance_percent": 44}, "interband_ε2": {"0.5 eV": 35, "0.75 eV": 37, "1 eV": 34, "1.25 eV": 26, "1.5 eV": 20, "2 eV": 14, "3 eV": 8.5, "5 eV": 8.6}, "colour_CIELAB": {"L*": 73, "a*": -2, "b*": 0, "C*": 2}, "sunlight_absorbed_by_an_opaque_piece_percent": 47, "daylight_through_a_10_nm_film_percent": 30, "width_of_hyperbolic_range_eV": 0.0, "absorption_of_a_small_sphere_in_water_um2_per_um3": {"400 to 700 nm": 20, "700 to 1350 nm": 6.2}, "mean_interband_ε2_from_800_to_2500_nm": 31}, "structure": {"cell": {"a": 4.048, "c": 6.657}, "sites": [["Y", "2g", 0, 0.5, 0.322], ["Co", "1a", 0, 0, 0], ["Ru", "1b", 0.5, 0.5, 0], ["Si", "2g", 0, 0.5, 0.8127]], "relaxed_in": "r²SCAN", "starting_structure": "a calculated one from the Open Quantum Materials Database"}, "ground_state": {"method": "r²SCAN", "program": "dft", "energy_above_hull_meV_per_atom": 4, "magnetic_order": "ferromagnetic"}, "notes_on_the_results": {"notes": ["The free electrons' plasma energy is 3.24 eV (3.1 across c and 3.4 along c). The mean ε₁ first rises through zero at 0.52 eV, but with an ε₂ of 43 that is too damped to count as a plasmon. The lowest zero that is sharp, or has little loss, is the plasmon at 16.97 eV.", "Up to 8 eV, the mean ε₂ of the transitions between bands has a local peak of 40 at 0.6 eV. It is already over 1 at 0.3 eV, the lowest energy that is looked at, so no onset is given. A clear window, in which it stays under 1 just above the plasmon, is looked for only where the plasmon lies under 5 eV.", "At 633 nm, by axis, ε is 2.7 + 18i across c and −0.69 + 7.9i along c. Depending on the polarisation, it reflects 49% across c and 40% along c, a contrast of 9 points.", "The absorption of a small sphere of it in water has no strong, clear peak between 0.5 and 5 eV, but rises to 50 μm² per μm³ by 5 eV. The sphere's plasmon needs ε₁ near −3.5 and a small ε₂.", "From 0.77 eV to 2.00 eV, ε₁ is negative for one polarisation and positive for another, and that is the widest of several such stretches. But to count as hyperbolic it has to be larger in size than ε₂ in both, and no such range is 0.05 eV wide. Within that stretch it comes nearest at 1.07 eV, where ε is 9.3 + 26i across c and −17 + 47i along c.", "The remaining notes are on the crystal's structure and ground state.", "DFT often gives a metal weak moments that the real one lacks, so this one's may not be real."]}, "run_times": {"this_property": ["r²SCAN single point with independent-particle optics (6 atoms, 810 k-points, 53 empty bands, k·p interpolation between the k-points, spin-polarised): 12 min on 4 vCPUs (AMD EPYC)."]}}